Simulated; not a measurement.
{"material": "amorphous SiO₂/largely crystalline HfO₂ with an oxide layer of 75% Lu and 25% Al", "family": "dipole layers between amorphous silica and largely crystalline hafnia", "design": {"dopant": "Al", "codopant": "Lu", "share": 75}, "added_cations_1e14_per_cm2": {"Al": 1.81, "Lu": 5.44}, "method": "Learned potentials made this structure. NEP89 quenched the two films, and PET-MAD relaxed them, and then, with every mass set to 25 u, melted the middle of the stack at 5000 K, held it at 3200 K for 4.5 ps, cooled it to 1400 K in 9 ps and then to 100 K, and relaxed it. r²SCAN at 500 eV (PAW, Γ point, dipole correction) then relaxed it for up to 12 steps, towards 0.12 eV/Å. Atoms tagged 0 stayed where the potentials put them, and those tagged 2 moved as one body. The undoped stacks' and crystalline oxides' values were calculated beforehand in the DFT code, with the same PAW files. A threshold shift is the vacuum step of a blank, which is the same stack with a layer of HfO₂, less this stack's.", "check_against_measurements": "This method missed its check: for six elements, differences between mean shifts were 0.32 V off, where 0.25 was allowed and predicting no change gives 0.44. That supports a large change's direction, and not its size. The other quantities are unchecked. Measured with Al alone, in other stacks: +40 mV for each 10¹⁴/cm² (Suarez-Segovia et al., IEEE Electron Device Letters), and +0.12 V for 0.56 nm of its oxide (Zheng et al., IEEE Transactions on Electron Devices, 2022). No measured shift was compared for Lu.", "limits": "There is no silicon channel, gate metal or fixed charge, and the layer was put at the interface by hand. The potentials have no explicit long-range electrostatics. PET-MAD's energies favour large dipoles more than r²SCAN's do, so it probably exaggerates differences between layers. The slab's free faces can set its gap. The melt's height is fixed by an assumed volume for each oxide, which the added thickness mostly repeats.", "note": "This is one small glass. Its step scatters from glass to glass by 0.6 to 1.2 V, depending on the layer, so only the mean of many is a prediction. A state's shares are as the DFT code divides it among the atoms, and another division would give other shares.", "zero_of_the_shifts": "The blank only adds HfO₂ to HfO₂, which should shift nothing, yet its vacuum step lies 0.26 ± 0.05 V from that of the stack with no layer, for an unknown cause. So the zero of these shifts is unsure by about that much, and those from the blank were mostly more negative than the measured ones. This layer's mean shift is negative from the blank and positive from the stack with no layer, so the calculation doesn't show which way it moves a threshold.", "threshold_shift_of_all_cells_V": {"mean": -0.116, "standard_error": 0.075, "cells": 128, "mean_from_the_stack_with_no_layer": 0.149}, "r2SCAN": {"vacuum_step_hafnia_less_silica_eV": -0.933, "slab_gap_eV": 4.305, "highest_filled_state_shares": {"O": 0.93, "Si": 0.0, "Hf": 0.06, "Lu": 0.0, "Al": 0.0}, "lowest_empty_state_shares": {"O": 0.6, "Si": 0.07, "Hf": 0.21, "Lu": 0.1, "Al": 0.02}, "threshold_shift_V": -0.857, "largest_force_left_eV_per_angstrom": 0.073, "dopants": {"Al": {"effective_coordination_number": 3.9, "oxygen_bond_angstrom": 1.803, "share_of_its_oxygens_on_Si": 0.25, "share_of_its_oxygens_on_Hf": 0.62}, "Lu": {"effective_coordination_number": 5.13, "oxygen_bond_angstrom": 2.198, "share_of_its_oxygens_on_Si": 0.67, "share_of_its_oxygens_on_Hf": 0.37}}, "Si_O_Si_bridges": 39, "oxygens_on_one_Si": 18, "O_O_bonds": 0}, "structure_from_the_learned_potentials": {"cell_angstrom": [10.5, 10.5, 29.0], "elements": "O O Si O Si O Si O O O O Si O Si O O Si O O O O O O Si O O O O Si O O O Si Si Si O O Si O O Si O Si O O Si Si O O Si O Si Si O Si Si O O O O O O O O O O O Si O O Si Si Hf O O Hf O Hf Hf O O O O O O Hf O Hf O O O O O Hf Hf O Hf Hf O O Hf Hf O O Hf Hf Hf O O Hf O Hf O O O O O O Hf Hf O O O Hf O Hf O O O O O O O O O O O O Hf O O O Hf Hf Lu O O Lu O O O O O O O O Lu O Al Al Lu O Lu Lu", "tags": "11100011000100101010111111001111011110100100110001010000101110011011010122222211221222221121222212211121121121211122221212121121112111112112112111111111111111111111", "positions_angstrom": [[6.873, 2.863, 10.503], [3.028, 5.652, 10.089], [2.253, 6.824, 10.897], [10.055, 2.446, 9.02], [4.059, 4.326, 6.07], [10.076, 6.903, 7.862], [5.05, 8.105, 11.331], [3.922, 0.079, 14.315], [9.13, 8.247, 5.984], [6.52, 6.773, 7.825], [8.006, 0.011, 5.916], [0.656, 0.48, 13.301], [5.602, 4.932, 6.004], [1.937, 6.441, 5.762], [1.329, 7.571, 9.792], [5.473, 0.71, 6.653], [6.531, 8.081, 16.646], [7.048, 4.171, 8.057], [6.648, 5.385, 10.411], [9.766, 10.467, 7.768], [9.119, 0.215, 10.147], [5.414, 8.165, 9.772], [1.704, 1.78, 13.351], [3.458, 1.606, 9.497], [3.454, 3.199, 9.726], [8.606, 6.134, 12.177], [3.003, 5.303, 5.224], [2.064, 6.485, 7.388], [8.791, 0.109, 11.712], [6.189, 4.327, 18.13], [1.148, 4.373, 8.838], [6.258, 7.243, 12.092], [3.913, 1.186, 6.497], [7.485, 6.546, 11.173], [7.39, 4.166, 9.646], [0.358, 10.13, 14.625], [1.269, 6.631, 12.164], [9.46, 9.825, 6.278], [4.944, 1.092, 10.178], [7.665, 1.368, 8.11], [1.809, 9.397, 6.02], [7.915, 7.632, 9.998], [6.841, 5.403, 7.002], [6.835, 9.361, 8.029], [8.794, 9.182, 12.515], [10.435, 3.807, 9.788], [6.793, 7.977, 8.884], [0.389, 10.054, 5.495], [3.007, 0.001, 5.787], [5.289, 1.116, 14.243], [3.948, 2.685, 5.778], [2.77, 4.474, 8.988], [1.074, 7.456, 8.223], [0.328, 6.162, 5.457], [9.141, 1.09, 8.785], [9.542, 6.713, 6.335], [5.164, 1.72, 12.634], [3.537, 4.511, 7.551], [4.997, 2.273, 15.261], [1.423, 2.581, 15.823], [8.964, 4.552, 9.739], [3.166, 1.264, 7.942], [1.465, 8.93, 7.583], [0.391, 3.844, 11.301], [5.166, 9.412, 12.258], [2.218, 7.992, 5.258], [9.847, 1.037, 12.514], [6.094, 1.634, 11.227], [8.254, 5.712, 6.222], [2.411, 0.844, 10.391], [6.946, 0.243, 7.159], [1.26, 3.067, 14.283], [9.787, 8.972, 23.338], [2.783, 2.475, 21.769], [8.032, 4.879, 23.765], [8.036, 1.065, 22.25], [9.781, 2.477, 21.767], [4.534, 1.065, 22.253], [4.403, 5.36, 18.354], [8.173, 1.29, 20.126], [2.784, 7.723, 21.753], [1.035, 10.117, 23.77], [10.023, 6.682, 14.553], [8.038, 10.121, 23.771], [9.785, 5.196, 21.95], [6.286, 8.974, 23.342], [6.284, 10.45, 21.961], [1.037, 6.31, 22.233], [4.46, 3.868, 19.859], [7.98, 3.813, 19.877], [4.532, 10.12, 23.776], [0.968, 6.684, 20.089], [9.79, 7.723, 21.75], [2.786, 3.728, 23.351], [6.284, 3.732, 23.346], [8.033, 2.435, 23.722], [2.694, 2.632, 19.686], [9.783, 3.729, 23.349], [9.786, 10.45, 21.954], [2.753, 6.737, 18.205], [4.652, 0.23, 18.384], [7.989, 5.26, 18.437], [4.536, 2.433, 23.726], [4.512, 1.301, 20.149], [6.322, 8.001, 19.71], [1.035, 1.064, 22.249], [9.854, 2.674, 19.691], [7.88, 6.581, 20.004], [1.035, 7.674, 23.709], [9.857, 8.268, 19.453], [1.035, 4.873, 23.766], [1.083, 5.394, 18.527], [9.284, 1.87, 17.806], [4.562, 9.14, 19.674], [6.285, 5.196, 21.945], [8.038, 7.681, 23.704], [6.28, 2.476, 21.766], [2.787, 5.193, 21.952], [2.728, 8.075, 19.687], [8.036, 6.314, 22.231], [1.08, 3.92, 19.977], [4.536, 4.877, 23.767], [7.939, 9.177, 19.844], [2.785, 8.972, 23.341], [1.009, 1.431, 20.086], [8.126, 0.258, 18.382], [1.031, 2.43, 23.723], [4.673, 6.574, 20.031], [1.162, 9.155, 19.569], [9.838, 4.293, 18.358], [6.287, 7.726, 21.752], [2.721, 4.122, 18.181], [8.416, 5.091, 16.385], [3.477, 7.75, 11.477], [6.575, 0.203, 14.476], [6.27, 6.921, 17.798], [4.538, 7.68, 23.704], [3.816, 5.224, 16.232], [6.204, 2.835, 19.675], [2.785, 10.448, 21.957], [9.561, 9.537, 17.962], [3.504, 9.444, 17.231], [4.535, 6.312, 22.232], [3.564, 8.928, 15.422], [3.424, 3.048, 16.343], [7.237, 0.619, 11.739], [6.29, 1.41, 18.201], [9.871, 3.448, 16.371], [9.668, 6.849, 17.921], [0.877, 5.3, 16.449], [3.298, 1.625, 17.941], [5.417, 8.165, 15.431], [2.308, 7.465, 14.88], [7.885, 7.874, 15.777], [1.509, 9.836, 12.462], [2.097, 4.456, 14.101], [7.003, 8.864, 13.656], [10.181, 3.444, 14.18], [9.265, 6.626, 16.115], [2.291, 5.723, 15.433], [0.519, 8.211, 13.605], [6.455, 9.415, 17.619], [3.382, 0.212, 12.074], [10.301, 5.149, 12.816]]}, "structure_after_r2SCAN": {"cell_angstrom": [10.5, 10.5, 29.0], "elements": "O O Si O Si O Si O O O O Si O Si O O Si O O O O O O Si O O O O Si O O O Si Si Si O O Si O O Si O Si O O Si Si O O Si O Si Si O Si Si O O O O O O O O O O O Si O O Si Si Hf O O Hf O Hf Hf O O O O O O Hf O Hf O O O O O Hf Hf O Hf Hf O O Hf Hf O O Hf Hf Hf O O Hf O Hf O O O O O O Hf Hf O O O Hf O Hf O O O O O O O O O O O O Hf O O O Hf Hf Lu O O Lu O O O O O O O O Lu O Al Al Lu O Lu Lu", "tags": "11100011000100101010111111001111011110100100110001010000101110011011010122222211221222221121222212211121121121211122221212121121112111112112112111111111111111111111", "positions_angstrom": [[6.908, 2.9, 10.507], [2.994, 5.668, 10.093], [2.239, 6.853, 10.901], [10.055, 2.446, 9.02], [4.059, 4.326, 6.07], [10.076, 6.903, 7.862], [5.019, 8.17, 11.317], [3.896, 0.307, 14.307], [9.13, 8.247, 5.984], [6.52, 6.773, 7.825], [8.006, 0.011, 5.916], [0.663, 0.616, 13.332], [5.602, 4.932, 6.004], [1.937, 6.441, 5.762], [1.313, 7.584, 9.79], [5.473, 0.71, 6.653], [6.382, 8.404, 16.626], [7.048, 4.171, 8.057], [6.62, 5.416, 10.401], [9.766, 10.467, 7.768], [9.124, 0.244, 10.168], [5.406, 8.187, 9.76], [1.662, 1.94, 13.392], [3.46, 1.647, 9.486], [3.472, 3.237, 9.711], [8.538, 6.137, 12.174], [3.003, 5.303, 5.224], [2.064, 6.485, 7.388], [8.788, 0.177, 11.734], [6.089, 4.658, 18.128], [1.143, 4.368, 8.812], [6.23, 7.328, 12.09], [3.913, 1.186, 6.497], [7.429, 6.586, 11.182], [7.39, 4.207, 9.644], [0.444, 10.241, 14.66], [1.25, 6.709, 12.173], [9.46, 9.825, 6.278], [4.945, 1.151, 10.18], [7.665, 1.368, 8.11], [1.809, 9.397, 6.02], [7.908, 7.65, 10.006], [6.841, 5.403, 7.002], [6.835, 9.361, 8.029], [8.79, 9.259, 12.55], [10.426, 3.824, 9.771], [6.793, 7.977, 8.884], [0.389, 10.054, 5.495], [3.007, 0.001, 5.787], [5.258, 1.327, 14.252], [3.948, 2.685, 5.778], [2.759, 4.496, 8.982], [1.074, 7.456, 8.223], [0.328, 6.162, 5.457], [9.141, 1.09, 8.785], [9.542, 6.713, 6.335], [5.172, 1.871, 12.62], [3.537, 4.511, 7.551], [4.956, 2.505, 15.251], [1.357, 2.761, 15.882], [8.963, 4.581, 9.706], [3.166, 1.264, 7.942], [1.465, 8.93, 7.583], [0.371, 3.919, 11.288], [5.112, 9.5, 12.219], [2.218, 7.992, 5.258], [9.816, 1.119, 12.561], [6.095, 1.698, 11.226], [8.254, 5.712, 6.222], [2.394, 0.932, 10.388], [6.946, 0.243, 7.159], [1.231, 3.217, 14.34], [9.681, 9.344, 23.322], [2.677, 2.847, 21.753], [7.926, 5.251, 23.748], [7.93, 1.437, 22.233], [9.675, 2.849, 21.75], [4.428, 1.437, 22.236], [4.307, 5.693, 18.365], [8.069, 1.65, 20.105], [2.678, 8.095, 21.737], [0.929, 10.489, 23.754], [9.902, 6.87, 14.52], [7.932, 10.493, 23.754], [9.679, 5.568, 21.934], [6.18, 9.346, 23.326], [6.178, 10.822, 21.944], [0.931, 6.682, 22.216], [4.364, 4.216, 19.867], [7.883, 4.171, 19.873], [4.426, 10.492, 23.759], [0.847, 7.026, 20.057], [9.684, 8.095, 21.734], [2.68, 4.1, 23.335], [6.178, 4.104, 23.33], [7.927, 2.807, 23.706], [2.6, 2.976, 19.668], [9.677, 4.101, 23.332], [9.68, 10.822, 21.938], [2.654, 7.072, 18.187], [4.555, 0.573, 18.373], [7.896, 5.591, 18.427], [4.43, 2.805, 23.71], [4.422, 1.648, 20.131], [6.212, 8.354, 19.702], [0.929, 1.436, 22.232], [9.757, 3.012, 19.681], [7.804, 6.949, 19.973], [0.929, 8.046, 23.692], [9.733, 8.585, 19.418], [0.929, 5.245, 23.75], [0.992, 5.718, 18.501], [9.192, 2.188, 17.797], [4.455, 9.488, 19.654], [6.179, 5.568, 21.928], [7.932, 8.053, 23.688], [6.174, 2.848, 21.75], [2.681, 5.565, 21.936], [2.61, 8.426, 19.661], [7.93, 6.686, 22.214], [0.988, 4.271, 19.961], [4.43, 5.249, 23.75], [7.817, 9.544, 19.832], [2.679, 9.344, 23.324], [0.912, 1.784, 20.074], [8.019, 0.588, 18.367], [0.925, 2.802, 23.707], [4.57, 6.93, 20.022], [1.032, 9.485, 19.543], [9.743, 4.618, 18.348], [6.181, 8.098, 21.736], [2.638, 4.449, 18.171], [8.306, 5.368, 16.369], [3.469, 7.766, 11.466], [6.547, 0.411, 14.464], [6.161, 7.257, 17.79], [4.432, 8.052, 23.688], [3.782, 5.526, 16.236], [6.11, 3.178, 19.66], [2.679, 10.82, 21.941], [9.423, 9.834, 17.923], [3.373, 9.781, 17.228], [4.429, 6.684, 22.215], [3.374, 9.222, 15.442], [3.376, 3.366, 16.314], [7.221, 0.659, 11.749], [6.195, 1.745, 18.184], [9.782, 3.74, 16.369], [9.552, 7.157, 17.854], [0.831, 5.527, 16.427], [3.228, 1.97, 17.927], [5.24, 8.476, 15.443], [2.226, 7.674, 14.866], [7.723, 8.147, 15.727], [1.502, 9.994, 12.458], [2.121, 4.581, 14.182], [6.916, 9.043, 13.654], [10.157, 3.605, 14.183], [9.106, 6.914, 16.064], [2.248, 5.96, 15.433], [0.458, 8.344, 13.557], [6.345, 9.753, 17.569], [3.384, 0.356, 12.082], [10.265, 5.25, 12.792]]}, "run_times": ["melt and quench of 2 cells with the learned potential PET-MAD, 64 runs (164 atoms): 2,341 to 5,345 s each on 4 vCPUs (AMD EPYC, Intel Xeon).", "r²SCAN relaxation, 128 runs (164 atoms): 129 to 1,800 s each on 16 vCPUs (AMD EPYC, Intel Xeon).", "HSE06 single point, 4 runs (164 atoms): 453 to 1,175 s each on 16 vCPUs (AMD EPYC, Intel Xeon)."]}